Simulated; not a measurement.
{"step": "CH2CH* → C2H2* + H*", "face": "CsCl-type RuSi(110)", "about": "Part of a network of reactions for the thermal atomic layer deposition of RuSi on itself. The slab was cut from the crystal at rev-vdW-DF2's lattice (a = 2.931 Å), and is 6.3 Å thick, with its lowest 50% of atoms held and Ru and Si outermost. In rev-vdW-DF2 it had the lowest surface energy of 8 endings of 5 low-index faces that aren't polar, each in its smallest cell, at chemical potentials midway between those of the film's equilibria with its two neighbouring solids. In rev-vdW-DF2's tests of this slab with Cl, CO and an adatom, a finer k-mesh than the energies' moved an energy of adsorption by up to 0.03 eV (1.5%), a wider cell (where the site was the same) by 0.02 eV (1.1%), and more held layers by 0.04 eV (2.2%), where the percentages are of those energies' mean size. The film is taken to be this form of the crystal, though it may grow in another, or be amorphous.", "method": "Plane-wave PAW DFT in our DFT code. rev-vdW-DF2 made the structures and vibrations, from starts that learned potentials proposed, and r²SCAN+rVV10, optB88-vdW and RPBE are single points on those structures. optB88-vdW is close kin to rev-vdW-DF2, so their agreement shows little, and RPBE has no dispersion, so it binds large fragments too weakly. A star marks what is adsorbed. Each fragment is alone in its cell on a clean face, where a film that grows is crowded and rough. Energies are electronic, with no zero-point energy unless they say so. The slab is Ru32Si32, with its lowest 32 atoms held, in a cell of 0.97 nm² by 22.5 Å, with a dipole correction. Its k-mesh is 2×2 shifted for structures and 3×3 for energies, which are extrapolated from a Gaussian smearing of 0.2 eV. Each energy had a search for lower electronic states. rev-vdW-DF2's also tested for a magnet, and the other methods have spin only where it found one. Wavenumbers are with the slab held still, so by the reduced mass the stretch of a bond to one of its atoms is too low, by up to about half where that atom is much the lighter. Reactants and products are each at their lowest found, and apart, from runs that aren't among those timed here. Atoms count as bonded within 1.22 times the sum of their covalent radii plus 0.1 Å, and hollows of different stacking aren't told apart.", "search": "The learned potential PET-MAD began 18 scans and 40 guesses with the bonds half made, and refined the lowest, which it also tried at 24 other places. Another learned potential climbed from 32 copies of the lowest tops. DFT tried 2 of the lowest paths, and a lower one may exist. Moves between sites and conformers are taken to be faster than the step. One calculator jumped between all these structures, which is the likely cause of any warning on its trajectory's energy.", "known_errors": ["Against 15 barriers of small molecules on Ru, Rh, Ir and NiAl, derived from measurements (three are those of functionals that match molecular beams, one of them RPBE), the mean absolute error was 0.41 eV (46% of the mean size) in rev-vdW-DF2, 0.50 (55%) in r²SCAN+rVV10, 0.35 (39%) in optB88-vdW and 0.16 (18%) in RPBE. On average rev-vdW-DF2 put the 7 from the gas 0.56 eV (77%) too low, the 5 splittings on the surface 0.29 eV (31%) too low and the 3 recombinations 0.28 eV (22%) too high. In rev-vdW-DF2, 29 differences between them of over 0.2 eV (0.87 on average) were 58% off, and 86% had the right sign. So rev-vdW-DF2 missed our pass mark (0.2 eV and 25%, with differences under 50% off and 85% right in sign). RPBE met it. Trends between faces are barely tested. No measured case had a halogen, a precursor or a large ligand, or was on Mo or a silicide.", "A random 162 steps were searched again on PET-MAD alone, about three times as hard and from another seed. In rev-vdW-DF2 its top was over 0.1 eV lower (about 14% of a typical barrier) in 24, and that much higher in 11. Only 10 of the lower ones were converged saddles that lead to the products, and those were at most 0.5 eV lower.", "As a test of the program alone, VASP made r²SCAN+rVV10 single points on the same structures for 1099 steps of smaller fragments without spin. Its barriers differed from our DFT code's by a mean 0.004 eV (0.6% of their mean size), and by at most 0.03."], "outcome": "The top is a saddle that was converged on DFT's forces, with a negative curvature along its mode. DFT relaxations from its two sides gave the structures before and after it. Those could stop at 0.05 eV/Å, so either may be a shelf and no true minimum.", "top_above_the_reactants_eV": {"rev-vdW-DF2": 0.84, "r²SCAN+rVV10": 0.93, "optB88-vdW": 0.87, "RPBE": 0.85, "range": "0.09 eV, 10% of their mean size (0.09 eV without RPBE)"}, "reaction_energy_eV": {"rev-vdW-DF2": 0.51, "r²SCAN+rVV10": 0.51, "optB88-vdW": 0.5, "RPBE": 0.54, "range": "0.04 eV, 8% of their mean size (0.01 eV without RPBE)", "signs": "agree"}, "rates": {"about": "By transition-state theory, at kT/h over the highest in free energy of the top and the two sides, with no tunnelling, diffusion or count of equivalent paths. Where two fragments meet, a constant is per site, and is to be multiplied by both coverages. The adsorbate's atoms vibrate harmonically on a rigid slab, with imaginary modes and those under 50 cm⁻¹ raised to that, which understates the entropy of what is loosely bound.", "°C": [200, 300, 400], "forward": {"rev-vdW-DF2_zero_point_change_to_the_top_eV": -0.11, "rev-vdW-DF2_prefactor_over_the_top_at_300_°C_per_s": "7.3e+12", "log10_rate_constant_per_s": {"rev-vdW-DF2": [5.1, 6.5, 7.5], "r²SCAN+rVV10": [4.1, 5.7, 6.8], "optB88-vdW": [4.7, 6.2, 7.2], "RPBE": [5.0, 6.4, 7.4], "range": [1.0, 0.8, 0.7], "range_without_RPBE": [1.0, 0.8, 0.7]}}, "backward": {"rev-vdW-DF2_zero_point_change_to_the_top_eV": 0.0, "rev-vdW-DF2_prefactor_over_the_top_at_300_°C_per_s": "5.9e+12", "log10_rate_constant_per_s": {"rev-vdW-DF2": [9.3, 9.9, 10.4], "r²SCAN+rVV10": [8.3, 9.1, 9.7], "optB88-vdW": [8.8, 9.5, 10.0], "RPBE": [9.5, 10.1, 10.5], "range": [1.2, 1.0, 0.8], "range_without_RPBE": [1.0, 0.8, 0.7]}}}, "in_rev-vdW-DF2": {"apart": {"CH2CH*": "C to 2 Ru and 1 Si; H to 1 Ru; C to 1 Ru", "C2H2*": "C to 1 Ru and 1 Si (×2)", "H*": "H to 1 Ru"}, "along_the_path": {"before": {"eV_against_the_top_on_the_structures_mesh": -0.47, "parting_C3–H5_Å": 1.1, "bonded": "C to 1 Ru and 1 Si; C to 1 Ru"}, "top": {"eV_against_the_top_on_the_structures_mesh": 0.0, "parting_C3–H5_Å": 1.63, "bonded": "C to 1 Ru and 1 Si; C to 2 Ru; H to 1 Ru"}, "after": {"eV_against_the_top_on_the_structures_mesh": -0.12, "parting_C3–H5_Å": 2.3, "bonded": "C to 1 Ru and 1 Si; C to 2 Ru; H to 1 Ru"}}, "at_the_top": {"bonds_to_the_slab_Å": {"C1–Si(s)": [1.87], "C1–Ru(s)": [2.28], "C3–Ru(s)": [2.1, 2.26], "H5–Ru(s)": [1.65]}, "own_bonds_Å": {"C1–H2": 1.1, "C1–C3": 1.4, "C3–H4": 1.09}, "bader_charge_e": -0.98, "bader_charges_e": {"C1": -0.8, "H2": 0.05, "C3": -0.25, "H4": 0.06, "H5": -0.04}, "work_function_eV": {"clean": 5.14, "with_it": 4.7}, "d_band_centre_of_the_bonded_atoms_when_clean_eV": -1.33, "largest_move_of_a_slab_atom_Å": 0.29, "wavenumbers_cm-1": "626i 255 309 360 459 516 613 791 925 1036 1196 1297 1875 3007 3036", "structure_Å": "C1 0.00 0.00 1.57; H2 -0.13 -0.75 2.36; C3 -0.59 1.26 1.63; H4 -1.19 1.57 2.50; H5 0.43 2.54 1.60; Si(s) 1.13 -0.23 0.09; Ru(s) -1.59 0.14 -0.06; Ru(s) -0.05 2.51 0.03"}}, "run_times": ["a search for a fragment's poses with the learned potential PET-MAD (69 atoms): 147 s on 16 vCPUs (AMD EPYC).", "a search for a step's saddles with the learned potential PET-MAD (69 atoms): 677 s on 16 vCPUs (AMD EPYC).", "rev-vdW-DF2 search for a saddle and its ends in our DFT code, with the learned potential PET-MAD choosing the steps (69 atoms): 446 s on 16 vCPUs (AMD EPYC).", "rev-vdW-DF2 relaxation of a slab in our DFT code (64 atoms): 22 s on 16 vCPUs (AMD EPYC).", "rev-vdW-DF2 single point on a slab in our DFT code, with a search for lower electronic states, 3 runs (64 to 69 atoms): 13 to 150 s each on 16 vCPUs (AMD EPYC).", "r²SCAN+rVV10 single point on a slab in our DFT code, with a search for lower electronic states, 2 runs (64 to 69 atoms): 57 to 77 s each on 16 vCPUs (AMD EPYC).", "optB88-vdW single point on a slab in our DFT code, with a search for lower electronic states, 2 runs (64 to 69 atoms): 23 to 25 s each on 16 vCPUs (AMD EPYC).", "RPBE single point on a slab in our DFT code, with a search for lower electronic states, 2 runs (64 to 69 atoms): 15 to 20 s each on 16 vCPUs (AMD EPYC).", "searches for saddles and their ends with a learned potential, and not DFT (69 atoms): 13 s on one shared H100.", "rev-vdW-DF2 force constants of an adsorbate by finite differences in our DFT code (69 atoms): 213 s on 16 vCPUs (AMD EPYC)."]}